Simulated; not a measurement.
{"title": "Ligand exchange on a hydrogen-ended face, on Si(100)-(2×1), with one H on each dimer atom: AlMe₃ monomer binds at Si–H and loses Me as CH₄", "sort": "ligand exchange on a hydrogen-ended face", "process": "Steps of this sort occur in a precursor's half-cycle of atomic layer deposition. These molecules and this surface are one of many combinations that were calculated for comparison, and need not be a working process.", "equation": "Si–H* + AlMe₃ → Si–AlMe₂* + CH₄", "notation": "A star marks what is bound to the surface. Me is methyl. AlMe₃ arrives as a monomer. Such compounds can form dimers or chains, and the energies leave out what it takes to part those.", "surface": "Si(100)-(2×1), with one H on each dimer atom", "molecules": ["AlMe₃, trimethylaluminium (TMA)", "CH₄, methane"], "series": [{"series": "on several surfaces: AlMe₃ monomer binds at X–H and loses Me as CH₄", "what_changes": "the surface", "here": "Si(100)-(2×1), with one H on each dimer atom"}, {"series": "on Si(100)-(2×1), with one H on each dimer atom: MMe₃ binds at Si–H and loses Me as CH₄", "what_changes": "the central atom M", "here": "Al (monomer)"}, {"series": "on Si(100)-(2×1), with one H on each dimer atom: AlL₃ binds at Si–H and loses L as HL", "what_changes": "the ligand L", "here": "Me (monomer)"}, {"series": "on Si(100)-(2×1), with one H on each dimer atom: a precursor of Al binds at Si–H and loses Me as CH₄", "what_changes": "the rest of the precursor", "here": "AlMe₃ monomer"}], "method": {"slab": "The slab was cut from the bulk crystal, with 7 atomic layers and an H-capped back. The lowest 2 layers and their H are held. The cell has r²SCAN+rVV10's own lattice constants. This is the flat monohydride, whereas a wafer that was last cleaned in HF is rougher and richer in H. For this record DFT relaxed all but the 32 held atoms of the slab's 80 (Si₅₆H₂₄), in a periodic cell of 10.87 by 10.87 Å at 90° (1.18 nm²) that is 27.5 Å high.", "dft": "Plane-wave PAW DFT in our DFT code, with a cutoff of 510 eV (around which the plane waves fade out), a 2×2 mesh of k-points shifted from Γ by 0.5 and 0.5 of a step, Gaussian smearing of 0.01 eV and a dipole correction. Each gas is one molecule in a box, at the same cutoff. Structures were converged on r²SCAN+rVV10's own forces, to 0.03 eV/Å unless a doubt says otherwise, by our optimiser, in which a learned potential only chooses the next point. Each energy is then a single point with a search for lower electronic states, magnetic ones included. The values in HSE06-D3(BJ), rev-vdW-DF2, RPBE and ωB97M-V are such single points on r²SCAN+rVV10's structures, and not those methods' own minima or saddles. RPBE has no dispersion term, so can put a state that dispersion binds, as it does a large adsorbed molecule, far too high.", "search": "Paths were searched with the potential PET-MAD (PET-MAD-S 1.6, learned from r²SCAN without spin), with D3(BJ) added. From 2 choices of reacting atoms it relaxed 224 poses with the bonds half made, tried to climb from 32 of them to saddles, and drove the bonds from 20 other starts, and found 20 paths, repeats included. A second learned potential made 151 further searches for saddles and relaxed 200 poses of the adsorbed gas. 3 of the lowest paths were then tried in DFT. The record gives one that runs downhill from the gas if there is one, and otherwise the lowest, preferring those without side reactions. Each saddle has a negative curvature in DFT, and was followed down on both sides. A lower path, or another reaction altogether, may exist. Any barrier between the gas and the path's start wasn't searched for in DFT.", "clusters": "A value “on a cluster” is the slab's in ωB97M-V, plus the named method's less ωB97M-V's on C3H19AlSi4, which is cut from each structure around the reacting atoms, with H on its 8 cut bonds. A gas is its own cluster. Those runs are our DFT code's, all-electron and scalar-relativistic, with the functionals in x2c-TZVPPall with added diffuse functions, and with no counterpoise correction. CCSD(T) is on restricted Hartree–Fock orbitals, with a frozen core and frozen natural orbitals, in x2c-TZVPPall, and MP2 adds the step to x2c-QZVPPall with diffuse functions, without extrapolating. Whatever the cluster leaves out, such as most of a molecule's binding by dispersion, stays the hybrid's. As a test of the cut, the change from r²SCAN+rVV10 to ωB97M-V in the barrier differs by 0.00 eV between cluster and slab, or 0% of that value.", "zero_point_terms": "They are harmonic, from the vibrations of 19 atoms at and around the reacting bonds, with all the others held. Each is for r²SCAN+rVV10's own states, and needn't suit a method whose value is between others.", "warnings": "The optimiser's points go through the program's interface for dynamics, which can warn of a trajectory's energy whenever the search jumps to an unrelated structure. A real change of electronic state at a given structure shows against its single point, and is then listed as a doubt."}, "known_errors": ["This sort of step hasn't been checked against measurements. Where 17 of our saddles' energies from the gas were set against experiments, mostly for small molecules on silicon and metals, r²SCAN+rVV10 was off by 0.38 eV on average (70% of their mean size), and too low in 16. On the same structures the error was 0.30 eV (55%) in rev-vdW-DF2, 0.28 eV (51%) in RPBE.", "In 97 random steps of this kind, searched with one potential, a second search with twice the tries found a path more than 0.1 eV lower, or one with no barrier, in 16, where barriers averaged 0.9 eV. Three slower ones hadn't ended, and neither search can find a mechanism that wasn't among its routes.", "On our structures, mostly of non-metals, VASP's single points repeated 133 of r²SCAN+rVV10's barriers to 0.008 eV on average (1% of their mean size), and 159 reaction energies to 0.012 eV (1%). A finer k-mesh moved such values by under 0.01 eV on average (under 1%), and by 0.17 eV at most.", "Energies are electronic ones, extrapolated to no smearing, with no zero-point, thermal or entropy terms and no spin–orbit coupling. They hold for this slab and coverage, and the slab's size wasn't varied for this case."], "reacting_bonds": {"site_and_mechanism": "at a SiH bonded to three Si, with that group's own hydrogen", "bonds_to_form": ["H79–C86", "Al81–Si55"], "bonds_to_break": ["Si55–H79", "Al81–C86"]}, "outcome": "One saddle was found on the path.", "values": [{"quantity": "barrier", "definition": "The energy of the saddle less that of the path's start.", "eV": {"r²SCAN+rVV10": 0.9, "CCSD(T) on a cluster": 1.21, "HSE06-D3(BJ)": 0.93, "rev-vdW-DF2": 0.9, "RPBE": 0.99, "ωB97M-V": 1.25}, "agreement": "The slab's 4 methods with dispersion span 0.35 eV, or 39% of r²SCAN+rVV10's value.", "zero_point_term_to_add_eV": {"r²SCAN+rVV10": -0.01}}, {"quantity": "saddle's energy from the gas", "definition": "The energy of the saddle less that of the reactants apart. It's negative where the saddle lies below the gas's level.", "eV": {"r²SCAN+rVV10": 0.41, "CCSD(T) on a cluster": 0.68, "HSE06-D3(BJ)": 0.33, "rev-vdW-DF2": 0.43, "RPBE": 1.22, "ωB97M-V": 0.71}, "agreement": "The slab's 4 methods with dispersion agree on the sign, and span 0.38 eV, or 93% of r²SCAN+rVV10's value. RPBE, without dispersion, has the same sign as r²SCAN+rVV10.", "zero_point_term_to_add_eV": {"r²SCAN+rVV10": 0.03}}, {"quantity": "reverse barrier", "definition": "The energy of the saddle less that of the path's end.", "eV": {"r²SCAN+rVV10": 1.32, "CCSD(T) on a cluster": 1.62, "HSE06-D3(BJ)": 1.41, "rev-vdW-DF2": 1.31, "RPBE": 1.44, "ωB97M-V": 1.59}, "agreement": "The slab's 4 methods with dispersion span 0.28 eV, or 21% of r²SCAN+rVV10's value.", "zero_point_term_to_add_eV": {"r²SCAN+rVV10": -0.12}}, {"quantity": "largest rise", "definition": "Each method's own largest rise from one state to a later one, between the reactants and the products, among the states that it calculated. In r²SCAN+rVV10 it's from the path's start to the saddle.", "eV": {"r²SCAN+rVV10": 0.9, "CCSD(T) on a cluster": 1.21, "HSE06-D3(BJ)": 0.93, "rev-vdW-DF2": 0.9, "RPBE": 1.22, "ωB97M-V": 1.25}, "agreement": "The slab's 4 methods with dispersion span 0.35 eV, or 39% of r²SCAN+rVV10's value.", "zero_point_term_to_add_eV": {"r²SCAN+rVV10": -0.01}}, {"quantity": "adsorption energy", "definition": "The energy of the path's start less that of the reactants apart. It's negative where the gas binds, before it reacts. Only places near the reacting sites were searched.", "eV": {"r²SCAN+rVV10": -0.49, "CCSD(T) on a cluster": -0.54, "HSE06-D3(BJ)": -0.61, "rev-vdW-DF2": -0.47, "RPBE": 0.22, "ωB97M-V": -0.54}, "agreement": "The slab's 4 methods with dispersion agree on the sign, and span 0.14 eV, or 29% of r²SCAN+rVV10's value. RPBE, without dispersion, has the opposite sign to r²SCAN+rVV10.", "zero_point_term_to_add_eV": {"r²SCAN+rVV10": 0.04}}, {"quantity": "reaction energy", "definition": "The energy of the products apart less that of the reactants apart. It's negative where the step releases energy. The surface after was relaxed from this path's end, and may not be in its lowest form.", "eV": {"r²SCAN+rVV10": -0.7, "CCSD(T) on a cluster": -0.73, "HSE06-D3(BJ)": -0.87, "rev-vdW-DF2": -0.73, "RPBE": -0.44, "ωB97M-V": -0.64}, "agreement": "The slab's 4 methods with dispersion agree on the sign, and span 0.23 eV, or 33% of r²SCAN+rVV10's value. RPBE, without dispersion, has the same sign as r²SCAN+rVV10.", "zero_point_term_to_add_eV": {"r²SCAN+rVV10": 0.09}}, {"quantity": "reaction energy before anything leaves", "definition": "The energy of the path's end less that of the reactants apart.", "eV": {"r²SCAN+rVV10": -0.9, "CCSD(T) on a cluster": -0.94, "HSE06-D3(BJ)": -1.09, "rev-vdW-DF2": -0.89, "RPBE": -0.22, "ωB97M-V": -0.88}, "agreement": "The slab's 4 methods with dispersion agree on the sign, and span 0.21 eV, or 23% of r²SCAN+rVV10's value. RPBE, without dispersion, has the same sign as r²SCAN+rVV10.", "zero_point_term_to_add_eV": {"r²SCAN+rVV10": 0.15}}, {"quantity": "desorption energy of what leaves", "definition": "The energy of the products apart less that of the path's end. It includes the surface's relaxation afterwards, and no barrier to it was searched for.", "eV": {"r²SCAN+rVV10": 0.2, "CCSD(T) on a cluster": 0.21, "HSE06-D3(BJ)": 0.22, "rev-vdW-DF2": 0.16, "RPBE": -0.22, "ωB97M-V": 0.24}, "agreement": "The slab's 4 methods with dispersion agree on the sign, and span 0.08 eV, or 40% of r²SCAN+rVV10's value. RPBE, without dispersion, has the opposite sign to r²SCAN+rVV10.", "zero_point_term_to_add_eV": {"r²SCAN+rVV10": -0.06}}], "rate_constants": {"about": "log₁₀ of rates in s⁻¹ over one saddle at one site, by harmonic transition-state theory. Each takes its method's energies, and r²SCAN+rVV10's quantum vibrations of the atoms that the zero-point terms cover, with those under 50 cm⁻¹ raised to that. The spread is that of the methods with dispersion. It isn't the whole error, since tunnelling, other paths, anharmonic motion and the other atoms' entropy are left out. None is given where a barrier is too low for the theory, or from a molecule that the method binds by under 3kT. They haven't been checked against measurements, and aren't rates of growth or etching.", "tables": [{"of": "From the gas over the saddle. It's for a free site and an ideal gas at 1 Torr, and holds while adsorbed molecules mostly desorb again. None is given where they would mostly fill the site.", "rates": [{"celsius": 100, "log10_per_second": {"r²SCAN+rVV10": -6.4, "CCSD(T) on a cluster": -9.9, "HSE06-D3(BJ)": -5.2, "rev-vdW-DF2": -6.5, "RPBE": -17.2, "ωB97M-V": -10.3}, "spread_in_decades": 5.1}, {"celsius": 200, "log10_per_second": {"r²SCAN+rVV10": -5.0, "CCSD(T) on a cluster": -7.8, "HSE06-D3(BJ)": -4.1, "rev-vdW-DF2": -5.1, "RPBE": -13.5, "ωB97M-V": -8.1}, "spread_in_decades": 4.0}, {"celsius": 300, "log10_per_second": {"r²SCAN+rVV10": -4.1, "CCSD(T) on a cluster": -6.4, "HSE06-D3(BJ)": -3.3, "rev-vdW-DF2": -4.2, "RPBE": -11.1, "ωB97M-V": -6.7}, "spread_in_decades": 3.4}, {"celsius": 400, "log10_per_second": {"r²SCAN+rVV10": -3.4, "CCSD(T) on a cluster": -5.4, "HSE06-D3(BJ)": -2.8, "rev-vdW-DF2": -3.5, "RPBE": -9.4, "ωB97M-V": -5.6}, "spread_in_decades": 2.8}]}, {"of": "From the path's start over the saddle. The molecule can desorb instead, so this doesn't rank gases by how readily they react.", "rates": [{"celsius": 100, "log10_per_second": {"r²SCAN+rVV10": 0.2, "CCSD(T) on a cluster": -4.0, "HSE06-D3(BJ)": -0.2, "rev-vdW-DF2": 0.3, "RPBE": null, "ωB97M-V": -4.5}, "spread_in_decades": 4.8}, {"celsius": 200, "log10_per_second": {"r²SCAN+rVV10": 2.8, "CCSD(T) on a cluster": -0.5, "HSE06-D3(BJ)": 2.4, "rev-vdW-DF2": 2.8, "RPBE": null, "ωB97M-V": -0.9}, "spread_in_decades": 3.7}, {"celsius": 300, "log10_per_second": {"r²SCAN+rVV10": 4.4, "CCSD(T) on a cluster": 1.7, "HSE06-D3(BJ)": 4.2, "rev-vdW-DF2": 4.5, "RPBE": null, "ωB97M-V": 1.4}, "spread_in_decades": 3.1}, {"celsius": 400, "log10_per_second": {"r²SCAN+rVV10": 5.6, "CCSD(T) on a cluster": 3.3, "HSE06-D3(BJ)": 5.4, "rev-vdW-DF2": 5.7, "RPBE": null, "ωB97M-V": 3.0}, "spread_in_decades": 2.7}]}, {"of": "Backwards from the path's end over the saddle. The molecule can desorb instead, so this doesn't rank gases by how readily they react.", "rates": [{"celsius": 100, "log10_per_second": {"r²SCAN+rVV10": -4.7, "CCSD(T) on a cluster": -8.7, "HSE06-D3(BJ)": -6.0, "rev-vdW-DF2": null, "RPBE": null, "ωB97M-V": -8.4}}, {"celsius": 200, "log10_per_second": {"r²SCAN+rVV10": -1.3, "CCSD(T) on a cluster": -4.5, "HSE06-D3(BJ)": -2.3, "rev-vdW-DF2": null, "RPBE": null, "ωB97M-V": -4.2}}, {"celsius": 300, "log10_per_second": {"r²SCAN+rVV10": null, "CCSD(T) on a cluster": null, "HSE06-D3(BJ)": 0.1, "rev-vdW-DF2": null, "RPBE": null, "ωB97M-V": -1.5}}, {"celsius": 400, "log10_per_second": {"r²SCAN+rVV10": null, "CCSD(T) on a cluster": null, "HSE06-D3(BJ)": null, "rev-vdW-DF2": null, "RPBE": null, "ωB97M-V": 0.4}}]}]}, "notes": ["A separate search over sites and conformers found no product of this equation alone that lies more than 0.05 eV below this path's."], "states": {"about": "All of these are r²SCAN+rVV10's, unless a key names another method. An atom's number is its place in the cell, and a bonded neighbour is any atom within about 1.3 times the sum of the covalent radii, which at a saddle can be a mere contact. Energies count from the surface before the step, with any arriving gas far away. An imaginary wavenumber is from DFT's curvature along a direction that the optimiser's model gave, so its size is a lower limit. Stiff vibrations are the harmonic ones above 1300 cm⁻¹, of the atoms around the reacting bonds alone. Bader's charges are left out where their basins were doubtful, and on a slab with covalent bonds between like atoms, where their signs can mislead. Löwdin's are on another scale, and are too positive by the electrons that their orbitals miss, as their mean shows. A slab's gap and edges are those of the whole thin slab at its k-points, surface states and underside included, so they aren't the material's own. Those points omit Γ, so they can overstate even the slab's gap, and serve only to compare states. Where a molecule has no bound empty level, its LUMO is a state of its box. The dipole is the whole cell's, and is positive where its positive end is on top.", "in_order": [{"state": "the surface before the step", "is": "a minimum", "lengths_Å": {"Si55–H79": 1.49}, "stiff_vibrations_per_cm": [2155, 2161], "bonded_neighbours_Å": {"Si55": "H79 1.49, Si42 2.36, Si47 2.36, Si54 2.41", "H79": "Si55 1.49"}, "loewdin_charges_e": {"Si55": 0.15, "H79": -0.04, "mean of all atoms": 0.04}, "gap_eV": {"r²SCAN+rVV10": 1.69, "HSE06-D3(BJ)": 2.12}, "band_edges_from_the_vacuum_eV": {"r²SCAN+rVV10": {"highest_filled": -5.24, "lowest_empty": -3.56}, "HSE06-D3(BJ)": {"highest_filled": -5.49, "lowest_empty": -3.37}}, "dipole_e_Å": 0.04}, {"state": "the arriving gas", "is": "a molecule of AlC₃H₉", "lengths_Å": {"Al81–C86": 1.95}, "bonded_neighbours_Å": {"Al81": "C82 1.95, C86 1.95, C90 1.95", "C86": "H87 1.09, H88 1.09, H89 1.10, Al81 1.95"}, "loewdin_charges_e": {"Al81": 1.21, "C86": -0.89, "mean of all atoms": 0.03}, "homo_lumo_gap_eV": {"r²SCAN+rVV10": 5.74, "HSE06-D3(BJ)": 6.39}}, {"state": "the path's start", "is": "a minimum", "energy_eV": -0.49, "lengths_Å": {"H79–C86": 2.75, "Al81–Si55": 3.4, "Si55–H79": 1.51, "Al81–C86": 1.96}, "bonded_neighbours_Å": {"Si55": "H79 1.51, Si47 2.35, Si42 2.35, Si54 2.40", "H79": "Si55 1.51, Al81 2.02", "Al81": "C86 1.96, C90 1.96, C82 1.97, H79 2.02", "C86": "H87 1.09, H89 1.09, H88 1.10, Al81 1.96"}, "loewdin_charges_e": {"Si55": 0.21, "H79": -0.1, "Al81": 1.09, "C86": -0.87, "mean of all atoms": 0.04}, "gap_eV": {"r²SCAN+rVV10": 1.68, "HSE06-D3(BJ)": 2.11}, "dipole_e_Å": -0.12, "other_bonds_since_the_reactants": "H79–Al81 formed"}, {"state": "the saddle", "is": "a saddle", "energy_eV": 0.41, "lengths_Å": {"H79–C86": 1.55, "Al81–Si55": 2.69, "Si55–H79": 1.85, "Al81–C86": 2.12}, "angles_deg": {"Si55–H79–C86": 178, "Al81–C86–H79": 53, "H79–Si55–Al81": 39, "C86–Al81–Si55": 89}, "imaginary_wavenumber_per_cm": 1098, "bonded_neighbours_Å": {"Si55": "H79 1.85, Si42 2.37, Si47 2.37, Si54 2.41, Al81 2.69", "H79": "Al81 1.70, Si55 1.85", "Al81": "H79 1.70, C90 1.95, C82 1.95, C86 2.12, Si55 2.69", "C86": "H87 1.09, H89 1.09, H88 1.10, Al81 2.12"}, "loewdin_charges_e": {"Si55": -0.07, "H79": 0.12, "Al81": 1.01, "C86": -0.76, "mean of all atoms": 0.04}, "gap_eV": {"r²SCAN+rVV10": 1.69, "HSE06-D3(BJ)": 2.12}, "dipole_e_Å": 0.21}, {"state": "the path's end", "is": "a minimum", "energy_eV": -0.9, "lengths_Å": {"H79–C86": 1.1, "Al81–Si55": 2.47, "Si55–H79": 3.21, "Al81–C86": 2.91}, "bonded_neighbours_Å": {"Si55": "Si42 2.36, Si47 2.37, Si54 2.42, Al81 2.47", "H79": "C86 1.10", "Al81": "C90 1.95, C82 1.96, Si55 2.47", "C86": "H87 1.09, H89 1.09, H88 1.09, H79 1.10"}, "loewdin_charges_e": {"Si55": -0.14, "H79": 0.18, "Al81": 0.92, "C86": -0.62, "mean of all atoms": 0.04}, "gap_eV": {"r²SCAN+rVV10": 1.69, "HSE06-D3(BJ)": 2.12}, "dipole_e_Å": 0.25}, {"state": "the surface after the step", "is": "a minimum", "lengths_Å": {"Al81–Si55": 2.45}, "bonded_neighbours_Å": {"Si55": "Si42 2.36, Si47 2.37, Si54 2.42, Al81 2.45", "Al81": "C90 1.95, C82 1.95, Si55 2.45"}, "loewdin_charges_e": {"Si55": -0.15, "Al81": 0.95, "mean of all atoms": 0.04}, "gap_eV": {"r²SCAN+rVV10": 1.69, "HSE06-D3(BJ)": 2.12}, "band_edges_from_the_vacuum_eV": {"r²SCAN+rVV10": {"highest_filled": -4.99, "lowest_empty": -3.3}, "HSE06-D3(BJ)": {"highest_filled": -5.24, "lowest_empty": -3.12}}, "dipole_e_Å": 0.21}, {"state": "the leaving gas", "is": "a molecule of CH₄", "lengths_Å": {"H79–C86": 1.09}, "bonded_neighbours_Å": {"H79": "C86 1.09", "C86": "H87 1.09, H88 1.09, H89 1.09, H79 1.09"}, "loewdin_charges_e": {"H79": 0.21, "C86": -0.65, "mean of all atoms": 0.04}, "homo_lumo_gap_eV": {"r²SCAN+rVV10": 9.74, "HSE06-D3(BJ)": 10.18}}]}, "structures": {"about": "Positions in Å of the reacting groups and the atoms that hold them, with the vacuum along +z. The slab is periodic in its plane, so two bonded atoms may be printed a cell apart. The minima and saddles are r²SCAN+rVV10's.", "the path's start": "Si42 6.85 9.43 13.74; Si47 9.60 12.17 13.70; Si54 10.38 8.65 14.94; Si55 8.68 10.36 14.88; H79 8.37 10.83 16.28; Al81 7.34 10.58 18.00; C82 5.49 10.77 17.36; H83 5.43 10.82 16.26; H84 5.02 11.69 17.73; H85 4.85 9.94 17.66; C86 8.25 12.18 18.68; H87 9.34 12.06 18.73; H88 7.91 12.41 19.69; H89 8.04 13.06 18.07; C90 8.05 8.79 18.37; H91 7.54 8.34 19.23; H92 7.90 8.09 17.54; H93 9.12 8.80 18.60", "the saddle": "Si42 6.88 9.44 13.73; Si47 9.58 12.14 13.73; Si54 10.36 8.67 14.94; Si55 8.65 10.37 15.00; H79 8.61 11.35 16.57; Al81 7.50 10.38 17.42; C82 5.60 10.83 17.25; H83 5.30 11.02 16.22; H84 5.35 11.72 17.82; H85 4.98 10.01 17.62; C86 8.58 12.13 17.90; H87 9.66 12.07 18.07; H88 8.10 12.14 18.89; H89 8.34 13.08 17.42; C90 8.27 8.84 18.35; H91 7.84 8.77 19.35; H92 8.05 7.90 17.84; H93 9.35 8.92 18.45", "the path's end": "Si42 6.89 9.45 13.71; Si47 9.58 12.14 13.74; Si54 10.34 8.68 14.94; Si55 8.63 10.38 15.01; H79 8.27 13.03 16.79; Al81 7.77 10.74 17.30; C82 5.83 10.87 17.51; H83 5.31 11.02 16.56; H84 5.53 11.67 18.19; H85 5.45 9.93 17.94; C86 8.20 13.58 17.74; H87 9.20 13.67 18.16; H88 7.54 13.09 18.45; H89 7.79 14.56 17.50; C90 8.98 10.40 18.79; H91 8.59 10.76 19.75; H92 9.15 9.32 18.89; H93 9.97 10.85 18.64"}, "run_times": ["search for the step's paths with the learned potential PET-MAD and D3(BJ) (93 atoms): 2,648 s on 16 vCPUs (AMD EPYC).", "first guesses at the step's saddles with the learned potential PET-MAD and D3(BJ) (93 atoms): 260 s on 16 vCPUs (AMD EPYC).", "searches for saddles and their ends with a learned potential, and not DFT, 3 runs (93 atoms): 22 to 48 s each on one shared H100.", "turning groups about their bonds, with no energies: 3 s on 4 vCPUs (AMD EPYC).", "relaxations with a learned potential, and not DFT, 2 runs (88 to 93 atoms): 15 to 16 s each on one shared H100.", "checks of the proposed structures with the learned potential PET-MAD and D3(BJ), 2 runs (93 atoms): 38 to 102 s each on 8 vCPUs (AMD EPYC, Intel Xeon).", "r²SCAN+rVV10 relaxation in our DFT code, with the learned potential PET-MAD choosing the steps, 9 runs (80 to 93 atoms): 26 to 127 s each on 16 vCPUs (AMD EPYC).", "r²SCAN+rVV10 single point in our DFT code, with a search for lower electronic states, 12 runs (80 to 93 atoms): 49 to 70 s each on 16 vCPUs (AMD EPYC).", "r²SCAN+rVV10 relaxation of a molecule in our DFT code, with the learned potential PET-MAD choosing the steps, 3 runs (5 to 13 atoms): 12 to 20 s each on 8 vCPUs (AMD EPYC).", "r²SCAN+rVV10 single point of a molecule in our DFT code, with a search for lower electronic states, 3 runs (5 to 13 atoms): 13 to 33 s each on 8 vCPUs (AMD EPYC).", "r²SCAN+rVV10 search for saddles and their ends in our DFT code, with the learned potential PET-MAD choosing the steps (93 atoms): 345 s on 16 vCPUs (AMD EPYC).", "search for the lowest product with the learned potential PET-MAD and D3(BJ) (93 atoms): 201 s on 16 vCPUs (Intel Xeon).", "rev-vdW-DF2 single point of a molecule in our DFT code, with a search for lower electronic states, 2 runs (5 to 13 atoms): 10 to 16 s each on 8 vCPUs (AMD EPYC).", "RPBE single point of a molecule in our DFT code, with a search for lower electronic states, 2 runs (5 to 13 atoms): 9 to 10 s each on 8 vCPUs (AMD EPYC, Intel Xeon).", "HSE06-D3(BJ) single point of a molecule in our DFT code, with a search for lower electronic states, 2 runs (5 to 13 atoms): 17 to 20 s each on 8 vCPUs (AMD EPYC, Intel Xeon).", "ωB97M-V single point of a molecule in our DFT code, with a search for lower electronic states, 2 runs (5 to 13 atoms): 35 to 58 s each on 8 vCPUs (AMD EPYC).", "rev-vdW-DF2 single point in our DFT code, with a search for lower electronic states (80 atoms): 31 s on 16 vCPUs (AMD EPYC).", "RPBE single point in our DFT code, with a search for lower electronic states (80 atoms): 25 s on 16 vCPUs (AMD EPYC).", "HSE06-D3(BJ) single point in our DFT code, with a search for lower electronic states (80 atoms): 15 s on one H200.", "ωB97M-V single point in our DFT code, with a search for lower electronic states (80 atoms): 31 s on one H200.", "rev-vdW-DF2 single points on 4 structures in our DFT code, with a search for lower electronic states (93 atoms): 171 s on 16 vCPUs (AMD EPYC).", "RPBE single points on 4 structures in our DFT code, with a search for lower electronic states (93 atoms): 157 s on 16 vCPUs (AMD EPYC).", "HSE06-D3(BJ) single points on 4 structures in our DFT code, with a search for lower electronic states (93 atoms): 64 s on one H200.", "ωB97M-V single points on 4 structures in our DFT code, with a search for lower electronic states (93 atoms): 147 s on one H200.", "r²SCAN+rVV10 force constants by finite differences in our DFT code, 5 runs (80 to 93 atoms): 186 to 855 s each on 16 vCPUs (AMD EPYC).", "r²SCAN+rVV10 force constants by finite differences in our DFT code, 2 runs (5 to 13 atoms): 88 to 259 s each on 8 vCPUs (AMD EPYC, Intel Xeon).", "single points of a molecule or a capped cluster in HSE06-D3(BJ), ωB97M-V, r²SCAN+rVV10, in a triple-zeta basis, in our DFT code, 7 runs (5 to 27 atoms): 5 to 28 s each on 8 vCPUs (AMD EPYC).", "CCSD(T) of a molecule or a capped cluster in a triple-zeta basis, with MP2 in a quadruple-zeta one, in our DFT code, 3 runs (5 to 14 atoms): 7 to 42 s each on 8 vCPUs (AMD EPYC).", "CCSD(T) of a molecule or a capped cluster in a triple-zeta basis, with MP2 in a quadruple-zeta one, in our DFT code, 4 runs (22 to 27 atoms): 118 to 282 s each on 16 vCPUs (AMD EPYC, Intel Xeon)."]}